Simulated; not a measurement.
{"property": "capture of carriers at a defect's level", "host": "wurtzite AlN", "formula": "AlN", "space_group": "P6_3mc", "defect": "an interstitial H next to an interstitial H", "symbol": "H_i–H_i", "level": "(0/-1)", "method": "Every value is calculated by DFT, and not measured, in our plane-wave PAW DFT code. Each is under its method's name: the screened hybrid HSE06; DD-r²SCAN, which is r²SCAN with a share of 1/ε∞ = 0.236 of unscreened exact exchange; the middle-range hybrid HISS; or plain r²SCAN, whose gap is too narrow. The cell has 160 sites, on r²SCAN's lattice, with one mean-value k-point and smooth cutoffs centred on 480 eV (HSE06 and HISS) and 510 eV (DD-r²SCAN and r²SCAN). Each charge's start came from a search of many sites, shapes and spins in r²SCAN and HSE06, on an earlier build. HSE06 relaxed those starts. To find two states that a downhill path joins, one charge's structure is then given the other charge and relaxed. Each method relaxed both states at those spins, and followed each along the line through the minima, with closed shells kept unpolarised. Lower electronic states were searched for at both minima's structures, and not at the other points. The points take a looser SCF tolerance than the default, which moved a test's energy by under 0.2 meV. Where the carrier leaves its orbital on the defect, the difference of the two curves is extended as a straight line. Levels have Kumagai and Oba's correction (Phys. Rev. B 89, 195205), and count from that method's own band edges. The ions beyond the cell are added, as a second vibration that a point charge displaces, to the relaxation energies, Huang–Rhys factors, light, barriers and cross-sections. Cross-sections follow Alkauskas, Yan and Van de Walle (Phys. Rev. B 90, 075202), on each method's anharmonic curves. All take HSE06's electron–phonon coupling with the bands within 26 meV of the edge, uncorrected for the cell's charge, and a point charge's Sommerfeld factor at HSE06's harmonic mean mass. That analysis is by our own code. There is no spin–orbit coupling, dispersion term, vibrational entropy or narrowing of the gap by vibrations.", "lab_check": {"result": "This kind missed most of the marks that were set before it was compared with measurements. Only its levels passed. The figures are HSE06's, mostly for Si, Ge and GaN, and no gate oxide or silicon nitride was checked.", "levels": "Passed in HSE06 and DD-r²SCAN, and missed in the other two. 55 of 57 were found, and missed by 0.13 eV on average (10% of the gap), and by up to 0.67. DD-r²SCAN's missed by 0.13, HISS's by 0.18 and r²SCAN's by 0.28. Differences within a host missed by 0.14 eV, which is 90% of their mean size, though those over 0.2 eV had the right sign in 93% of pairs. The only three in oxides (Ga₂O₃ and ZnO) were all about 0.4 eV too shallow (34 to 71% of their depth). HSE06's gaps of GaN and AlN are 8% too narrow, and the other hybrids' 5 to 16% too wide. Oxides' gaps may be further off.", "relaxation_energies": "Missed. 20 were too large by 0.17 eV on average (53% of the measured mean), as an offset and not a factor, and the other hybrids' were larger still. In GaN about 0.07 eV of that comes from how the measured ones are defined. Changes within a host were good to 28%, and those over 0.1 eV had the right sign in 96% of pairs. Ten phonon energies were 37% too low, largely as they leave out the ions beyond the cell.", "light": "Missed. All 16 energies were too low, by 0.45 eV on average (17%; DD-r²SCAN's missed by 12% and HISS's by 11%) and by up to 1.3 in ZnO, though changes over 0.2 eV within a host all had the right sign. Ten widths in GaN were within 11% on average, but their order was unreliable.", "cross_sections": "Missed badly. 30 of 44 got a value. The 16 that release under three times their relaxation energy were off by a median factor of 10, and by up to 10⁵. The other 14 were off by a median factor of about 6,000, and by up to 10¹⁰ or more, nearly all too low, as were all 7 at attractive centres.", "barriers": "Missed. The cross-sections' own had a value for only 11, which missed by 0.02 eV on average, or as much as their size. Of the 16 classical barriers on the curves, 8 were under 0.1 eV, and the rest were 0.12 to 2.3 eV. So a high barrier or a small cross-section here doesn't show that the real capture is slow."}, "known_error": "A random sample, of 69 levels of 25 defects, was repeated in HSE06 in a cell about twice as large, at one k-point. In gaps over 2 eV the levels moved by 0.3% of the gap on average, the relaxation energies by 1.5% of their mean and the barriers by 5% of theirs. In narrower gaps those were 1.3%, 7% and 27%, the last mostly in a few cases. Cross-sections typically moved under twofold, but at worst by over 10⁵ (in Ge). By the later, fuller set of those repeats, about one in nine distances between the minima, and one in seven Huang–Rhys factors, moved by 10% or more. Searching 26 crossings in all coordinates changed their barriers by about 20% of their mean, and lowered 5 by over 0.1 eV. In a small cell, VASP's HSE06 repeated 172 sums of the two relaxation energies to 0.3% of their mean in the wider gaps, and to 0.5% in the narrower. In one more it ended in another electronic state, and was 55% higher. A barrier that rests on an extended curve is rough. Searching 61 defects again, with three times the random moves, found a lower state at 7 of their 183 stable charges (4%).", "definitions": "Q is the mass-weighted distance along the straight line from the higher charge's minimum (x = 0) to the lower's (x = 1). A charge's relaxation energy is its energy at the other's structure above its own minimum. Its phonon energy is from the cell's curvature along Q about that minimum, and its Huang–Rhys factor counts the phonons in its relaxation. A barrier on the curves is the least classical energy at which the two states meet, with the carrier at its band's edge. Tunnelling or a crossing off the line can make a real activation energy far lower, and a repulsive centre's field adds to it. Marcus's is (released − λ)²/4λ, for the mean relaxation energy λ, where the two are within twofold. A capture is inverted if it releases more than the final charge's relaxation energy. Light's energies are vertical ones, between the level and that band's edge. They're given where they lie in the gap and both charges keep the carrier on the defect, and don't show that it glows. A width is at half height, for a Gaussian. It takes one vibration along the line for all those in the cell, and so is narrower than they would give wherever soft and stiff ones both take part. A cross-section is for direct capture by many phonons alone, into one final structure, and is the coefficient over √(3kT/m), with the density-of-states mass. It leaves out capture through excited or hydrogen-like states, other vibrations, Auger capture and light, so a real one can be far larger. The carrier is taken to be in its band, though many oxides trap holes by themselves. A host's atom between the sites, with an empty site beside it, has sometimes just swung aside by about 1 Å, with its bonds whole. A small v is a vacancy.", "notes_with_values_in_HSE06_unless_they_name_another_method": ["Some of these results are doubtful; see the notes after them."], "band_gap_eV": {"HSE06": 5.59, "DD-r²SCAN": 6.65, "HISS": 6.62, "r²SCAN": 4.91}, "level_above_valence_band_eV": {"HSE06": 4.37, "DD-r²SCAN": 4.85, "HISS": 4.99, "r²SCAN": 3.64}, "distance_between_the_minima_u½Å": {"HSE06": 2.18, "DD-r²SCAN": 2.15, "HISS": 2.14, "r²SCAN": 2.22}, "longest_move_of_an_atom_Å": {"HSE06": 1.05, "DD-r²SCAN": 1.07, "HISS": 1.06, "r²SCAN": 1.09}, "part_of_each_relaxation_energy_from_ions_beyond_the_cell_eV": 0.2, "states": [{"charge": 0, "net_spin_μB": 0, "structure_in_HSE06": "One H lies between the sites, with 1 H at 1.76 Å and 3 Al at 1.79 to 1.83 Å. One H lies between the sites, with 1 N at 1.02 Å. Those two atoms are 1.76 Å apart.", "relaxation_energy_eV": {"HSE06": 3.19, "DD-r²SCAN": 3.4, "HISS": 3.76, "r²SCAN": 2.78}, "phonon_energy_meV": {"HSE06": 207, "DD-r²SCAN": 216, "HISS": 220, "r²SCAN": 204}, "Huang_Rhys_factor": {"HSE06": 16.0, "DD-r²SCAN": 17.0, "HISS": 18.0, "r²SCAN": 14.0}}, {"charge": -1, "net_spin_μB": 1, "structure_in_HSE06": "One H lies between the sites, with 3 Al at 1.75 Å. One H lies between the sites, with 5 Al at 2.00 to 2.36 Å, 6 N at 2.14 to 2.35 Å and 1 H at 2.23 Å. Those two atoms are 2.23 Å apart. Only an atom's twelve nearest neighbours are counted, and others may be as near as the last.", "relaxation_is_a_rough_one_from_an_extended_curve_in": "HSE06, DD-r²SCAN, HISS and r²SCAN", "relaxation_energy_eV": {"HSE06": 2.72, "DD-r²SCAN": 2.7, "HISS": 2.7, "r²SCAN": 2.75}, "phonon_energy_meV": {"HSE06": 65, "DD-r²SCAN": 65, "HISS": 67, "r²SCAN": 66}, "Huang_Rhys_factor": {"HSE06": 41.0, "DD-r²SCAN": 40.0, "HISS": 39.0, "r²SCAN": 41.0}}], "electron_capture": {"reaction": "H_i–H_i(0) + e⁻ → H_i–H_i(-1)", "centre": "neutral", "energy_released_eV": {"HSE06": 1.23, "DD-r²SCAN": 1.8, "HISS": 1.63, "r²SCAN": 1.27}, "barrier_rests_on_an_extended_curve_in": "HSE06 and r²SCAN", "Marcus's_barrier_eV": {"HSE06": 0.25, "DD-r²SCAN": 0.13, "HISS": 0.2, "r²SCAN": 0.2}, "absorbed_light_that_frees_the_carrier_eV": {"HSE06": 4.42, "DD-r²SCAN": 5.2, "HISS": 5.39, "r²SCAN": 4.05}, "direct_multiphonon_cross_section_at_300_K_cm²": {"HSE06": 2.2e-19, "DD-r²SCAN": 1.1e-16, "HISS": 1.6e-17, "r²SCAN": 2.1e-19}, "its_range_among_the_hybrids_in_decades": 2.7, "in_HSE06": {"coupling_eV_per_u½Å": 0.036, "coupling_taken_at": "H_i–H_i(-1)", "Sommerfeld_factor_at_300_K": 1.0, "coefficient_at_300_K_cm³_per_s": 4.7e-12, "cross_section_cm²": {"150 K": 2.6e-19, "450 K": 5e-19}, "its_activation_energy_near_300_K_eV": 0.02}}, "hole_capture": {"reaction": "H_i–H_i(-1) + h⁺ → H_i–H_i(0)", "centre": "attractive", "energy_released_eV": {"HSE06": 4.37, "DD-r²SCAN": 4.85, "HISS": 4.99, "r²SCAN": 3.64}, "barrier_on_the_curves_eV": {"HSE06": "not found, as the level stops moving", "DD-r²SCAN": "not found, as the level stops moving", "HISS": "not found, as the level stops moving", "r²SCAN": "not found, as the level stops moving"}, "Marcus's_barrier_eV": {"HSE06": 0.17, "DD-r²SCAN": 0.26, "HISS": 0.24, "r²SCAN": 0.07}, "emitted_light_eV": {"HSE06": 1.18, "DD-r²SCAN": 1.44, "HISS": 1.23, "r²SCAN": 0.86}, "no_cross_section": "The curves give none."}, "agreement_between_methods": {"the_level_lies": {"in the gap's upper half": "HSE06, DD-r²SCAN, HISS and r²SCAN"}, "the_electron's_capture_is": {"not inverted": "HSE06, DD-r²SCAN, HISS and r²SCAN"}, "the_hole's_capture_is": {"inverted": "HSE06, DD-r²SCAN, HISS and r²SCAN"}, "range_of_λ_among_the_hybrids_as_percent_of_its_mean": 9}, "atoms_in_HSE06": {"orbital_that_takes_the_carrier": "By Löwdin's projections at x = 0.44 and one k-point, which can make like atoms differ, it has 38% on H2 (mostly s) and 23% on N1 (mostly p), and 2% on the half of the atoms that is furthest from the defect.", "bonds_and_near_distances_that_change_most_Å_from_0_to_-1": ["N1–H2 1.024 → 2.144", "N1–Al1 2.087 → 1.923", "N1–Al2 2.078 → 1.923", "Al6–N1 1.925 → 1.838", "Al3–H1 1.834 → 1.753", "Al4–N1 1.935 → 1.873"], "columns": "atom | place at x = 0, in Å from the defect's middle | move to x = 1, in Å | moments at x = 0 and 1, in μB | Bader charges likewise", "nearest_atoms": ["H1 | 0.00 0.37 0.80 | 0.00 0.09 0.00 | 0.00 0.00 | -0.83 -0.85", "H2 | 0.00 -0.37 -0.80 | 0.01 0.84 -0.63 | 0.00 0.30 | 0.34 -0.25", "N1 | 0.01 -1.38 -0.58 | 0.00 -0.07 0.14 | 0.00 0.09 | -2.09 -2.42", "Al1 | -1.56 -0.34 0.32 | 0.13 -0.03 -0.08 | 0.00 0.02 | 2.48 2.49", "Al2 | 1.57 -0.34 0.31 | -0.13 -0.03 -0.07 | 0.00 0.02 | 2.48 2.49", "Al3 | 0.00 2.12 0.24 | 0.00 0.00 0.00 | 0.00 0.02 | 2.49 2.49", "Al4 | 0.01 -1.40 -2.52 | 0.00 0.07 0.20 | 0.00 0.04 | 2.48 2.49", "N2 | 1.61 -0.45 2.19 | -0.02 0.00 -0.03 | 0.00 0.00 | -2.47 -2.47", "N3 | -1.60 -0.45 2.19 | 0.02 0.00 -0.03 | 0.00 0.00 | -2.47 -2.47", "N4 | -1.62 1.38 -0.46 | -0.02 0.03 0.01 | 0.00 0.08 | -2.46 -2.42", "N5 | 1.63 1.38 -0.46 | 0.02 0.03 0.01 | 0.00 0.08 | -2.47 -2.42", "N6 | 0.00 2.28 2.16 | 0.00 0.02 0.01 | 0.00 0.00 | -2.47 -2.47", "Al5 | 1.57 1.36 -2.33 | -0.02 -0.01 0.01 | 0.00 0.04 | 2.48 2.49", "Al6 | 0.01 -3.14 0.18 | 0.00 -0.02 0.02 | 0.00 0.01 | 2.50 2.48"]}, "curves_in_HSE06": {"columns": "x | Q in u½Å | the cell's energy in eV above its own minimum, of H_i–H_i(0) | of H_i–H_i(-1). Brackets mark a point that the curve leaves out, as one charge's electrons are changing their state there or before it, and a dash one that wasn't obtained.", "points": ["-0.27 | -0.58 | 2.642 | (4.662)", "-0.21 | -0.46 | 1.438 | (3.459)", "-0.15 | -0.32 | 0.630 | (2.649)", "-0.10 | -0.21 | 0.242 | (2.258)", "0.00 | 0.00 | 0.000 | (1.978)", "0.11 | 0.24 | 0.212 | (1.756)", "0.22 | 0.49 | 0.676 | 1.385", "0.33 | 0.73 | 1.217 | 1.015", "0.44 | 0.97 | 1.731 | 0.694", "0.56 | 1.21 | 2.161 | 0.437", "0.67 | 1.46 | 2.479 | 0.245", "0.78 | 1.70 | 2.698 | 0.110", "0.89 | 1.94 | 2.856 | 0.028", "1.00 | 2.18 | 2.991 | 0.000", "1.25 | 2.73 | 3.344 | 0.159", "1.48 | 3.23 | 3.817 | 0.607", "1.72 | 3.76 | (4.406) | 1.393", "1.99 | 4.34 | (4.859) | 2.583"]}, "host_crystal": {"primitive_cell_Å": ["3.1071 0.0000 0.0000", "-1.5536 2.6908 0.0000", "0.0000 0.0000 4.9789"], "supercell_matrix": [[-4, 0, 0], [1, -2, 2], [2, 5, 0]], "nearest_image_Å": 12.4, "means_over_directions_in_r²SCAN": {"optical_permittivity": 4.24, "static_permittivity": 8.23, "mean_longitudinal_optical_phonon_meV": 113}, "masses_of_one_band_and_valley_in_HSE06": {"electron": {"density_of_states": 0.3, "harmonic_mean": 0.3}, "hole": {"density_of_states": 1.6, "harmonic_mean": 0.64}}}, "notes_on_the_results": {"notes_with_values_in_HSE06_unless_they_name_another_method": ["This H_i–H_i(0) lies 1.18 eV above the lowest that was found at that charge, and so is metastable. The level between the two charges' lowest states is at 5.54 eV from the valence band's edge.", "At the other charge's structure H_i–H_i(0) has a lower electronic state than the one whose values are given: by 0.13 eV in HSE06 (net spin 0 μB), 0.23 eV in DD-r²SCAN (net spin 0 μB), 0.25 eV in HISS (net spin 0 μB) and 0.09 eV in r²SCAN (net spin 0 μB).", "H_i–H_i(-1) is never the lowest charge (a negative U), by at least 1.34 eV: 0 and -2 are equal at 4.20 eV from the valence band's edge.", "In HSE06, DD-r²SCAN, HISS and r²SCAN the level stops moving along the line before it reaches the valence band. An excited state, which an extended curve may follow, or other motions could still take it there, so this doesn't show that holes are captured slowly.", "In HSE06 the curves leave out one or more points at or between the minima, from where the energy or slope breaks from their trend, so barriers beyond that are less sure.", "In HSE06, DD-r²SCAN, HISS and r²SCAN an atom moves by over 0.6 Å, so one straight vibration describes the change only roughly."]}, "run_times": ["HSE06 relaxation and search for lower electronic states in our DFT code, 4 runs (162 atoms): 15 to 22 s each on one H100.", "HSE06 in our DFT code: both charges' relaxations, the points of both curves, and the searches for lower electronic states (162 atoms): 174 s on one H100.", "HSE06 relaxation of the perfect supercell, and band edges in the primitive cell, in our DFT code (160 atoms): 16 s on one H200.", "HSE06 electron–phonon couplings with the band edges in our DFT code (162 atoms): 65 s on one H100.", "DD-r²SCAN in our DFT code: both charges' relaxations, the points of both curves, and the searches for lower electronic states (162 atoms): 184 s on one H100.", "DD-r²SCAN relaxation of the perfect supercell, and band edges in the primitive cell, in our DFT code (160 atoms): 17 s on one H200.", "HISS in our DFT code: both charges' relaxations, the points of both curves, and the searches for lower electronic states (162 atoms): 203 s on one H100.", "HISS relaxation of the perfect supercell, and band edges in the primitive cell, in our DFT code (160 atoms): 34 s on one H200.", "r²SCAN in our DFT code: both charges' relaxations, the points of both curves, and the searches for lower electronic states (162 atoms): 580 s on 32 vCPUs (Intel Xeon 6975P-C).", "r²SCAN relaxation of the perfect supercell, and band edges in the primitive cell, in our DFT code (160 atoms): 12 s on one H200."]}